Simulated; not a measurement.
{"formula": "Y4CuGa12", "space_group": "Im-3m", "property": "relaxed structure and formation energy", "method": {"name": "r²SCAN", "program": "dft", "known_error": "On alloys and other crystals with few anions or none in our tests, it missed measured formation enthalpies by 0.05 eV per atom and volumes by 1.5% on average. Its competing phases and elements may have used any of our builds. Put on one zero, their energies agreed within 0.13 meV per atom in nine of ten, but about one magnetic run in fifty ended in another state."}, "notes": ["A learned potential took the relaxation's first steps, and DFT finished it. No distortion of lower symmetry was looked for, except any that an order of spins or orbitals brings, so the crystal may be unstable against one.", "The hull is built from a list of measured and predicted phases of these elements, in the same method. Most of those were relaxed by a learned potential and then loosely by DFT, which in a few left the potential's cell as it was.", "In our tests the cohesive energies of 22 transition metals missed by 0.4 eV per atom on average, and a compound carries its elements' errors in proportion.", "The states at the Fermi level are averaged over about 0.1 eV.", "A label such as Ga1 counts that element's sites, in the structure's order.", "The formation energy is relative to hcp Y (ferromagnetic in r²SCAN, unlike the real metal; the moments lower that metal by about 40 meV per Y atom), fcc Cu and α-Ga.", "Our list of phases has no other structure of this formula, so none was compared."], "values": {"formation_energy_eV_per_atom": -0.54, "energy_above_hull_meV_per_atom": 35, "cohesive_energy_eV_per_atom": 3.74, "band_gap_eV": 0.0, "states_at_fermi_level_per_eV_per_atom": 0.43, "unenhanced_sommerfeld_coefficient_mJ_per_K2_per_mol_of_atoms": 1.01, "density_g_per_cm3": 6.62, "volume_Å3_per_atom": 18.54, "magnetic_order": "none", "dimensions_of_bonding": 3, "is_polar": false, "nearest_neighbours_Å": {"Cu–Ga": 2.54, "Ga–Ga": 2.76, "Y–Ga": 3.03}, "neighbours": {"Y": "12 Ga (6 at 3.03 and 6 at 3.06 Å) [cuboctahedron]", "Cu": "6 Ga at 2.54 Å [octahedron]", "Ga1": "8 Ga (4 at 2.76 and 4 at 3.03 Å) and 4 Y at 3.03 Å [cuboctahedron]", "Ga2": "1 Cu at 2.54 Å, 4 Ga at 2.76 Å and 4 Y at 3.06 Å"}, "shortest_distances_of_other_pairs_Å": {"Y–Cu": 3.71}, "lowest_mixture_of_other_formulas": [{"formula": "Y3Ga8", "space_group": "C2/m", "share_of_atoms": 0.582, "formation_energy_eV_per_atom": -0.64, "structure_is_by_analogy": true}, {"formula": "YCuGa3", "space_group": "I4mm", "share_of_atoms": 0.294, "formation_energy_eV_per_atom": -0.542, "structure_is_by_analogy": true}, {"formula": "YGa6", "space_group": "P4/nbm", "share_of_atoms": 0.123, "formation_energy_eV_per_atom": -0.345, "structure_is_from": "the Materials Project"}], "energy_above_that_mixture_meV_per_atom": 35}, "structure": {"cell": {"a": 8.574}, "sites": [["Y", "8c", 0.25, 0.25, 0.25], ["Cu", "2a", 0, 0, 0], ["Ga", "12d", 0.25, 0, 0.5], ["Ga", "12e", 0.2965, 0, 0]], "relaxed_in": "r²SCAN", "before_relaxation": {"source": "a calculated one from the Alexandria database", "space_group": "Im-3m", "cell": {"a": 8.648}, "sites": [["Y", "8c", 0.25, 0.25, 0.25], ["Cu", "2a", 0, 0, 0], ["Ga", "12d", 0.25, 0, 0.5], ["Ga", "12e", 0.2923, 0, 0]]}}, "notes_on_the_results": {"notes": ["The relaxed crystal is itself among the listed phases, one from Alexandria.", "No moments survive from a start with parallel spins."]}, "run_times": {"relaxation_and_ground_state": ["The learned potential PET-MAD, first guess at the structure, which DFT may not use (17 atoms): 12 s on 4 vCPUs (AMD EPYC).", "r²SCAN single point, 4 runs (17 atoms): from 10 s (5×5×5 k-mesh, light settings) to 17 s (5×5×5 k-mesh, spin-polarised, light settings) on 4 vCPUs (AMD EPYC), summing to 59 s.", "r²SCAN relaxation (17 atoms, 5×5×5 k-mesh, 3 steps): 6 s on 16 vCPUs (AMD EPYC).", "r²SCAN single point with band energies (17 atoms, 6×6×6 k-mesh, bands at 47 k-points): 9 s on 16 vCPUs (AMD EPYC).", "Together these used 8.7 vCPU-minutes."]}}